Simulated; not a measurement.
{"conductor": "TiSi2 (C49)", "space_group": "Cmcm (63)", "shape": "a free-standing (001) film", "atoms_in_the_bare_cut's_repeat": "Ti10Si20", "nominal_thickness_nm_at_r²SCAN's_lattice": 1.78, "series": ["The (001) films of TiSi2 (C49)", "Conductors' bare films of about 1.8 nm in thickness"], "about": "The ballistic conductance counts the channels that are open along the current, with the atoms at rest. It's the most that this perfect periodic structure could pass, with ideal contacts, and isn't a resistivity: a real line conducts far less once it's longer than a mean free path, and roughness can scatter its surface's states most.", "method": "Plane-wave PAW DFT in VASP, in r²SCAN, PBEsol and RPBE, at 450 eV, with the datasets Si and Ti_pv, about 15 Å of vacuum and no dipole correction. The structure is r²SCAN's, and in PBEsol and RPBE it's scaled evenly to that method's own bulk volume, without being relaxed again. The self-consistent run, which gives the work function, has a Gaussian smearing of 0.06 eV, and k-points that span 60 Å or more. In its fixed potential we took the bands and their slopes at 104 k-points in r²SCAN. Our own script then continued each level linearly across its cell of that mesh, found the chemical potential at 300 K, and averaged the number of open channels over the electrons' energies. The bulk's values are calculated likewise, along the same direction. The nominal thickness is that of a layer that holds the conductor's atoms at the bulk's mean volume for an atom. The excess energy is at 0 K, over as much of the bulk crystal as its atoms make. 1 fΩ m² is 10⁻¹⁵ Ω m², and one quantum is 77.5 µS.", "structure_found_by": "It's a flat cut through the crystal. It keeps r²SCAN's bulk lattice along its plane, in the shortest repeat. PBEsol relaxed all its atoms, both as cut and from a shaken start with no symmetry. The shaken one ended no lower, to within 9 meV, so r²SCAN then relaxed the other. Longer repeats and other packings weren't searched, so it needn't be the lowest form, and a real film might reconstruct or break up. r²SCAN's relaxation has 0.1 eV of smearing, and k-points that span 40 Å or more. With those it also tried a start with parallel moments and one with mixed signs. No moment of 0.1 μB stayed that lowers the cell by 3 meV, so the final runs start with no spin.", "tests": "Our sums gave free electrons' exact conductance within 1% in one, two and three dimensions, but they can miscount at a node or a small gap, usually upwards, unless the mesh there is very fine. Several metals' bulk conductances are within about 1% of those that a second code, our DFT code, gave by another method, and CoSi's and CuAl2's within 3%. A finer mesh moved most tested bulks' by at most about 1%. In seven films, of Cu, Ru, Mo, NiAl, MoP, CoSi and NbAs, a cutoff of 600 eV, 5 Å more vacuum, denser k-points or a finer mesh for the bands moved r²SCAN's conductance by at most 1.1%, its excess energy by 0.4% and its work function by 0.03 eV (0.7%). ", "lab_check": "The conductance hasn't been checked against measurements. The work functions missed our check, on 24 clean faces of ten elements, in films of 1.5 nm or more, against Derry, Kern and Worth's recommended values (as arXiv:1902.07811 quotes them). On average r²SCAN's were 0.28 eV (5.9%) off, PBEsol's 0.20 eV (4.2%) and RPBE's 0.41 eV (8.7%), mostly too low, where our mark was 5%. Their changes between faces were 38 to 43% off, against a mark of 35%, though about 89% had the right sign.", "results": {"r²SCAN": {"ballistic_conductance_along": {"[100]": {"in_quanta_of_2e2_over_h_per_nm_of_width": 6.62, "per_area_of_the_cross_section_per_fOhm_m2": 0.288, "the_bulk's_per_fOhm_m2": 0.362, "over_the_bulk's": 0.794, "quanta_with_the_chemical_potential_shifted_by_eV": {"-0.2": 7.8, "-0.1": 7.35, "+0.1": 5.04, "+0.2": 5.76}, "conductivity_over_the_bulk's_if_all_states_had_one_lifetime": 0.723}, "[1-10]": {"in_quanta_of_2e2_over_h_per_nm_of_width": 3.16, "per_area_of_the_cross_section_per_fOhm_m2": 0.137, "the_bulk's_per_fOhm_m2": 0.238, "over_the_bulk's": 0.578, "quanta_with_the_chemical_potential_shifted_by_eV": {"-0.2": 5.6, "-0.1": 4.28, "+0.1": 2.6, "+0.2": 3.2}, "conductivity_over_the_bulk's_if_all_states_had_one_lifetime": 0.382}}, "density_of_states_at_the_chemical_potential_per_eV_and_atom_of_the_conductor": 0.219, "the_bulk's_density_of_states": 0.249, "work_function_eV": 4.47, "excess_energy_eV_per_atom": 0.163, "excess_energy_per_nominal_surface_J_m2": 1.64}, "PBEsol": {"lengths_scaled_by": 0.994, "ballistic_conductance_along": {"[100]": {"in_quanta_of_2e2_over_h_per_nm_of_width": 6.6, "per_area_of_the_cross_section_per_fOhm_m2": 0.289, "the_bulk's_per_fOhm_m2": 0.378, "over_the_bulk's": 0.763, "quanta_with_the_chemical_potential_shifted_by_eV": {"-0.2": 8.16, "-0.1": 7.49, "+0.1": 5.64, "+0.2": 7.25}, "conductivity_over_the_bulk's_if_all_states_had_one_lifetime": 0.669}, "[1-10]": {"in_quanta_of_2e2_over_h_per_nm_of_width": 3.01, "per_area_of_the_cross_section_per_fOhm_m2": 0.132, "the_bulk's_per_fOhm_m2": 0.252, "over_the_bulk's": 0.524, "quanta_with_the_chemical_potential_shifted_by_eV": {"-0.2": 5.81, "-0.1": 4.28, "+0.1": 2.82, "+0.2": 3.81}, "conductivity_over_the_bulk's_if_all_states_had_one_lifetime": 0.336}}, "density_of_states_at_the_chemical_potential_per_eV_and_atom_of_the_conductor": 0.217, "the_bulk's_density_of_states": 0.263, "work_function_eV": 4.5, "excess_energy_eV_per_atom": 0.177, "excess_energy_per_nominal_surface_J_m2": 1.8}, "RPBE": {"lengths_scaled_by": 1.0098, "ballistic_conductance_along": {"[100]": {"in_quanta_of_2e2_over_h_per_nm_of_width": 6.6, "per_area_of_the_cross_section_per_fOhm_m2": 0.284, "the_bulk's_per_fOhm_m2": 0.357, "over_the_bulk's": 0.797, "quanta_with_the_chemical_potential_shifted_by_eV": {"-0.2": 8.09, "-0.1": 7.32, "+0.1": 5.51, "+0.2": 6.97}, "conductivity_over_the_bulk's_if_all_states_had_one_lifetime": 0.699}, "[1-10]": {"in_quanta_of_2e2_over_h_per_nm_of_width": 3.21, "per_area_of_the_cross_section_per_fOhm_m2": 0.138, "the_bulk's_per_fOhm_m2": 0.238, "over_the_bulk's": 0.581, "quanta_with_the_chemical_potential_shifted_by_eV": {"-0.2": 5.8, "-0.1": 4.35, "+0.1": 2.89, "+0.2": 3.82}, "conductivity_over_the_bulk's_if_all_states_had_one_lifetime": 0.387}}, "density_of_states_at_the_chemical_potential_per_eV_and_atom_of_the_conductor": 0.238, "the_bulk's_density_of_states": 0.27, "work_function_eV": 4.31, "excess_energy_eV_per_atom": 0.141, "excess_energy_per_nominal_surface_J_m2": 1.39}}, "agreement_on_the_conductance_per_area": {"[100]": {"range_across_methods_as_percent_of_their_mean": 2, "it_is": "below the bulk's in every method"}, "[1-10]": {"range_across_methods_as_percent_of_their_mean": 5, "it_is": "below the bulk's in every method"}}, "inside_the_film": {"about": "In r²SCAN. The shares of the conductance along [100] weigh each state by its projections on the atoms' spheres, which favour d orbitals.", "layers": 10, "spacings_of_the_top_layers_in_the_bulk_and_here_A": [[1.783, 1.755], [1.783, 1.807], [1.783, 1.781]], "percent_of_the_conductance_by_layer_from_the_top": [["TiSi2", 10.5], ["TiSi2", 10.3], ["TiSi2", 9.6], ["TiSi2", 10.3], ["TiSi2", 9.3], ["TiSi2", 9.3], ["TiSi2", 10.3], ["TiSi2", 9.6], ["TiSi2", 10.3], ["TiSi2", 10.5]]}, "structure_in_r²SCAN": {"repeat_A": [[3.5282, 0.0, 0.0], [1.7641, 6.7629, 0.0]], "currents'_directions": {"[100]": [1.0, 0.0, 0.0], "[1-10]": [0.252, -0.968, 0.0]}, "atoms_A": [["Si", 5.292, -3.368, 7.49], ["Si", 5.292, 0.613, 7.375], ["Ti", 3.528, -1.372, 7.575], ["Si", 3.528, -3.39, 9.182], ["Si", 5.292, -0.768, 9.274], ["Ti", 1.764, -5.397, 9.248], ["Si", 5.292, -3.393, 11.018], ["Si", 5.292, 0.804, 11.044], ["Ti", 3.528, -1.394, 11.062], ["Si", 3.528, -3.374, 12.806], ["Si", 5.292, -0.777, 12.827], ["Ti", 1.764, -5.372, 12.835], ["Si", 5.292, -3.388, 14.605], ["Si", 5.292, 0.787, 14.612], ["Ti", 3.528, -1.393, 14.61], ["Si", 3.528, -3.375, 16.395], ["Si", 5.292, -0.787, 16.388], ["Ti", 1.764, -5.37, 16.39], ["Si", 5.292, -3.389, 18.194], ["Si", 5.292, 0.777, 18.173], ["Ti", 3.528, -1.391, 18.165], ["Si", 3.528, -3.37, 19.982], ["Si", 5.292, -0.804, 19.956], ["Ti", 1.764, -5.369, 19.938], ["Si", 5.292, -3.373, 21.818], ["Si", 5.292, 0.768, 21.726], ["Ti", 3.528, -1.366, 21.752], ["Si", 3.528, -3.395, 23.51], ["Si", 5.292, -0.613, 23.625], ["Ti", 1.764, -5.391, 23.425]]}, "run_times": ["r²SCAN relaxation of a bulk crystal, in VASP, 2 runs (6 atoms): 96 to 441 s each on 16 vCPUs (AMD EPYC, Intel Xeon).", "r²SCAN bands of a bulk crystal, in VASP (6 atoms): 3,177 s on 32 vCPUs (Intel Xeon).", "PBEsol relaxation of a bulk crystal, in VASP, 2 runs (6 atoms): 54 to 194 s each on 16 vCPUs (AMD EPYC, Intel Xeon).", "PBEsol bands of a bulk crystal, in VASP (6 atoms): 1,319 s on 32 vCPUs (Intel Xeon).", "RPBE relaxation of a bulk crystal, in VASP, 2 runs (6 atoms): 70 to 260 s each on 16 vCPUs (AMD EPYC, Intel Xeon).", "RPBE bands of a bulk crystal, in VASP (6 atoms): 2,417 s on 32 vCPUs (AMD EPYC).", "PBEsol relaxation of a film, in VASP, 2 runs (30 atoms): 972 to 2,216 s each on 32 vCPUs (AMD EPYC, Intel Xeon).", "r²SCAN relaxation of a film, in VASP (30 atoms): 2,028 s on 32 vCPUs (Intel Xeon).", "r²SCAN single point of a film, in VASP, 2 runs (30 atoms): 1,100 to 1,437 s each on 32 vCPUs (AMD EPYC, Intel Xeon).", "r²SCAN bands of a film, in VASP (30 atoms): 2,438 s on 32 vCPUs (AMD EPYC).", "r²SCAN single point of a bulk crystal, in VASP (6 atoms): 439 s on 16 vCPUs (AMD EPYC).", "PBEsol bands of a film, in VASP (30 atoms): 1,176 s on 32 vCPUs (AMD EPYC).", "PBEsol single point of a bulk crystal, in VASP (6 atoms): 189 s on 16 vCPUs (AMD EPYC).", "RPBE bands of a film, in VASP (30 atoms): 1,480 s on 32 vCPUs (AMD EPYC).", "RPBE single point of a bulk crystal, in VASP (6 atoms): 227 s on 16 vCPUs (Intel Xeon)."]}